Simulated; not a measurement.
{"formula": "C16H14INO", "space_group": "P2_1", "property": "electric field gradients and quadrupole couplings", "method": {"name": "r²SCAN+rVV10", "program": "dft", "known_error": "In our tests on 74 crystals, 83 quadrupole couplings of various elements lay typically 10% from the measured ones, and within 25% four times in five, though small ones can be far off."}, "notes": ["The gradients are for atoms at rest. Vzz is the tensor's principal value of largest size. A coupling is the size of eQVzz/h, for the isotope's tabulated quadrupole moment Q (Stone, IAEA, INDC(NDS)-0833, 2021). A site's number counts its element's sites in the structure's order.", "Spin–orbit coupling is left out, which can move the gradients at and beside I. In our tests it moved some heavy elements' by next to nothing, and Bi's in Bi₂Se₃ by over half.", "Our tests had no ²H, and no ¹⁴N in a molecule. Where water or a CH₃, NH₃ or NH₄ group turns, a measured coupling is an average, and can be far smaller.", "The remaining notes are on the crystal's structure and ground state.", "In a crystal of molecules, the gap in r²SCAN+rVV10 was typically 35 to 45% narrower than by G₀W₀ in our tests."], "caution": "Some of these results are doubtful; see the notes after them.", "values": {"sites": {"C1": {"Vzz_1e21_V_per_m2": 2.97, "asymmetry": 0.46}, "C2": {"Vzz_1e21_V_per_m2": -2.24, "asymmetry": 0.35}, "C3": {"Vzz_1e21_V_per_m2": 3.01, "asymmetry": 0.13}, "C4": {"Vzz_1e21_V_per_m2": 2.49, "asymmetry": 0.61}, "C5": {"Vzz_1e21_V_per_m2": -2.09, "asymmetry": 0.19}, "C6": {"Vzz_1e21_V_per_m2": 3.8, "asymmetry": 0.07}, "C7": {"Vzz_1e21_V_per_m2": 3.16, "asymmetry": 0.62}, "C8": {"Vzz_1e21_V_per_m2": 2.9, "asymmetry": 0.09}, "C9": {"Vzz_1e21_V_per_m2": 2.13, "asymmetry": 0.83}, "C10": {"Vzz_1e21_V_per_m2": 1.2, "asymmetry": 0.61}, "C11": {"Vzz_1e21_V_per_m2": 2.91, "asymmetry": 0.1}, "C12": {"Vzz_1e21_V_per_m2": 3.04, "asymmetry": 0.19}, "C13": {"Vzz_1e21_V_per_m2": 0.71, "asymmetry": 0.47}, "C14": {"Vzz_1e21_V_per_m2": 2.6, "asymmetry": 0.22}, "C15": {"Vzz_1e21_V_per_m2": -3.07, "asymmetry": 0.42}, "C16": {"Vzz_1e21_V_per_m2": 2.58, "asymmetry": 0.22}, "H1": {"Vzz_1e21_V_per_m2": 2.85, "asymmetry": 0.03, "isotope": "2H", "quadrupole_coupling_size_MHz": 0.197, "highest_NQR_line_MHz": 0.149}, "H2": {"Vzz_1e21_V_per_m2": 3.06, "asymmetry": 0.18, "isotope": "2H", "quadrupole_coupling_size_MHz": 0.211, "highest_NQR_line_MHz": 0.168}, "H3": {"Vzz_1e21_V_per_m2": 2.81, "asymmetry": 0.03, "isotope": "2H", "quadrupole_coupling_size_MHz": 0.194, "highest_NQR_line_MHz": 0.147}, "H4": {"Vzz_1e21_V_per_m2": 2.78, "asymmetry": 0.07, "isotope": "2H", "quadrupole_coupling_size_MHz": 0.192, "highest_NQR_line_MHz": 0.148}, "H5": {"Vzz_1e21_V_per_m2": 2.73, "asymmetry": 0.03, "isotope": "2H", "quadrupole_coupling_size_MHz": 0.188, "highest_NQR_line_MHz": 0.143}, "H6": {"Vzz_1e21_V_per_m2": 2.86, "asymmetry": 0.06, "isotope": "2H", "quadrupole_coupling_size_MHz": 0.198, "highest_NQR_line_MHz": 0.151}, "H7": {"Vzz_1e21_V_per_m2": 2.87, "asymmetry": 0.06, "isotope": "2H", "quadrupole_coupling_size_MHz": 0.198, "highest_NQR_line_MHz": 0.151}, "H8": {"Vzz_1e21_V_per_m2": 2.8, "asymmetry": 0.06, "isotope": "2H", "quadrupole_coupling_size_MHz": 0.193, "highest_NQR_line_MHz": 0.148}, "H9": {"Vzz_1e21_V_per_m2": 2.77, "asymmetry": 0.04, "isotope": "2H", "quadrupole_coupling_size_MHz": 0.191, "highest_NQR_line_MHz": 0.145}, "H10": {"Vzz_1e21_V_per_m2": 2.79, "asymmetry": 0.03, "isotope": "2H", "quadrupole_coupling_size_MHz": 0.193, "highest_NQR_line_MHz": 0.146}, "H11": {"Vzz_1e21_V_per_m2": 2.88, "asymmetry": 0.07, "isotope": "2H", "quadrupole_coupling_size_MHz": 0.199, "highest_NQR_line_MHz": 0.153}, "H12": {"Vzz_1e21_V_per_m2": 2.77, "asymmetry": 0.03, "isotope": "2H", "quadrupole_coupling_size_MHz": 0.191, "highest_NQR_line_MHz": 0.145}, "H13": {"Vzz_1e21_V_per_m2": 2.81, "asymmetry": 0.02, "isotope": "2H", "quadrupole_coupling_size_MHz": 0.194, "highest_NQR_line_MHz": 0.147}, "H14": {"Vzz_1e21_V_per_m2": 2.88, "asymmetry": 0.06, "isotope": "2H", "quadrupole_coupling_size_MHz": 0.199, "highest_NQR_line_MHz": 0.152}, "O": {"Vzz_1e21_V_per_m2": 16.9, "asymmetry": 0.94, "isotope": "17O", "quadrupole_coupling_size_MHz": 10.5, "highest_NQR_line_MHz": 2.79}, "N": {"Vzz_1e21_V_per_m2": -8.92, "asymmetry": 0.24, "isotope": "14N", "quadrupole_coupling_size_MHz": 4.41, "highest_NQR_line_MHz": 3.57}, "I": {"Vzz_1e21_V_per_m2": 107, "asymmetry": 0.06, "Vzz_axis": "towards a neighbouring C", "isotope": "127I", "quadrupole_coupling_size_MHz": 1772, "highest_NQR_line_MHz": 531}}}, "structure": {"cell": {"a": 7.119, "b": 9.226, "c": 10.822, "beta": 97.34}, "sites": [["C", "2a", 0.0027, 0, 0.3585], ["C", "2a", 0.0065, 0.5136, 0.4204], ["C", "2a", 0.043, 0.6041, 0.7333], ["C", "2a", 0.1184, 0.0366, 0.4842], ["C", "2a", 0.1204, 0.4965, 0.3479], ["C", "2a", 0.1374, 0.5598, 0.8475], ["C", "2a", 0.1398, 0.3198, 0.7669], ["C", "2a", 0.1844, 0.4145, 0.866], ["C", "2a", 0.2602, 0.486, 0.2664], ["C", "2a", 0.2929, 0.9362, 0.5072], ["C", "2a", 0.3151, 0.6113, 0.2068], ["C", "2a", 0.3511, 0.3544, 0.2475], ["C", "2a", 0.4367, 0.9619, 0.4167], ["C", "2a", 0.459, 0.6059, 0.1322], ["C", "2a", 0.4505, 0.9748, 0.8838], ["C", "2a", 0.4955, 0.3487, 0.1727], ["H", "2a", 0.0043, 0.7162, 0.7151], ["H", "2a", 0.1111, 0.243, 0.5359], ["H", "2a", 0.1716, 0.6378, 0.922], ["H", "2a", 0.1771, 0.2057, 0.7746], ["H", "2a", 0.2436, 0.8238, 0.5026], ["H", "2a", 0.2454, 0.7133, 0.2208], ["H", "2a", 0.2538, 0.3758, 0.9547], ["H", "2a", 0.3124, 0.2582, 0.2957], ["H", "2a", 0.3574, 0.9571, 0.6024], ["H", "2a", 0.3738, 0.9484, 0.3197], ["H", "2a", 0.4336, 0.7467, 0.8389], ["H", "2a", 0.4469, 0.3845, 0.5651], ["H", "2a", 0.4957, 0.0711, 0.4275], ["H", "2a", 0.5002, 0.7039, 0.0875], ["O", "2a", 0.1831, 0.1814, 0.4838], ["N", "2a", 0.0489, 0.3613, 0.6573], ["I", "2a", 0.2273, 0.9718, 0.9935]], "relaxed_in": "r²SCAN+rVV10", "starting_structure": "a measured one from the Crystallography Open Database"}, "ground_state": {"method": "r²SCAN+rVV10", "program": "dft", "energy_above_hull_meV_per_atom": 274, "magnetic_order": "none"}, "notes_on_the_results": {"notes": ["Among the atoms of I, Vzz lies along 2 different directions.", "By Löwdin's projections, I's p orbital along the axis of Vzz holds 1.10 electrons, and the two across it 1.94 each on average. These counts move charge from anions to cations, so they compare only between sites with like neighbours, and to about 0.03 electron. In our tests such counts followed large changes of a gradient, but not always those of about 10%.", "Where the asymmetry is near 1, Vzz's sign and axis say little."]}, "run_times": {"this_property": ["r²SCAN+rVV10 single point with electric field gradients (66 atoms, 60 k-points): 40 s on 16 vCPUs (Intel Xeon).", "r²SCAN+rVV10 single point (66 atoms, 60 k-points): 71 s on 16 vCPUs (Intel Xeon).", "Together these used 30 vCPU-minutes."]}}